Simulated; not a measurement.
{"formula": "RhSi3P3", "space_group": "P2_1", "property": "piezoelectric response", "method": {"name": "r²SCAN, from the Berry phases and stresses of strained cells, the Born charges and the vibrations at Γ, at 0 K", "program": "dft", "known_error": "In our tests of r²SCAN on three crystals like wurtzite, d₃₃ was 2 to 20% from the measured one, and a soft crystal's coefficients, or those whose electrons' and atoms' parts largely cancel, can be much further off."}, "notes": ["The coefficients are the independent ones of one domain, in Voigt's notation, with x along a and y in the plane of a and b. e is for a held strain, and d for a free crystal. Both change sign in the inverted crystal.", "The remaining notes are on the crystal's structure and ground state.", "The gap in r²SCAN is typically 20 to 30% too narrow, by our tests."], "caution": "Some of these results are doubtful; see the notes after them.", "structure": {"cell": {"a": 6.065, "b": 5.865, "c": 13.061, "beta": 90.02}, "sites": [["Rh", "2a", 0.012, 0, 0.3795], ["Rh", "2a", 0.4849, 0.0705, 0.8796], ["Si", "2a", 0.0626, 0.531, 0.9299], ["Si", "2a", 0.0849, 0.3751, 0.4515], ["Si", "2a", 0.1604, 0.5019, 0.1821], ["Si", "2a", 0.3739, 0.9655, 0.715], ["Si", "2a", 0.3719, 0.9456, 0.4279], ["Si", "2a", 0.4683, 0.9487, 0.1727], ["P", "2a", 0.0305, 0.1123, 0.6747], ["P", "2a", 0.1133, 0.1436, 0.9267], ["P", "2a", 0.1304, 0.1136, 0.2111], ["P", "2a", 0.3589, 0.5785, 0.6814], ["P", "2a", 0.4034, 0.6869, 0.9476], ["P", "2a", 0.4386, 0.5535, 0.4301]], "relaxed_in": "r²SCAN", "starting_structure": "a guess, made by putting other elements into another crystal's structure, and relaxing or resizing it with learned potentials"}, "values": {"largest_longitudinal_e_C_per_m2": 0.04, "largest_longitudinal_d_pC_per_N": 0.2, "largest_shear_d_pC_per_N": 0.9, "size_of_hydrostatic_d_pC_per_N": 0.2, "largest_longitudinal_g_mV_m_per_N": 1.3, "largest_thickness_coupling_k2_percent": 0.0, "largest_shear_thickness_coupling_k2_percent": 0.0, "largest_clamped_film_e31f_C_per_m2": 0.1, "largest_harvesting_figure_GPa": 0.06, "e_C_per_m2": {"e14": -0.03, "e16": 0.0, "e21": 0.09, "e22": -0.01, "e23": -0.01, "e25": 0.03, "e34": -0.01, "e36": -0.06}, "d_pC_per_N": {"d14": -0.4, "d16": -0.1, "d21": 0.4, "d22": 0.0, "d23": -0.1, "d25": 0.4, "d34": -0.1, "d36": -0.9}, "elastic_constants_GPa": {"C11": 281, "C12": 38.8, "C13": 70.0, "C22": 299, "C23": 53.7, "C33": 285, "C44": 78.3, "C55": 97.3, "C66": 63.7, "C15": -2.3, "C25": -2.6, "C35": -1.0, "C46": -2.2}}, "ground_state": {"method": "r²SCAN", "program": "dft", "energy_above_hull_meV_per_atom": 26, "magnetic_order": "none"}, "notes_on_the_results": {"notes": ["The longitudinal e is largest in size along (x, y, z) = (−0.77, 0.56, 0.30), at +0.04 C/m². Of that, −0.13 comes from the electrons with the atoms held, and +0.17 from the atoms' shifts.", "A plate's most nearly longitudinal thickness vibration has a coupling k² of under 0.1%, however the plate is cut. A shear thickness vibration's k² is under 0.1% in any cut.", "In a film that its substrate holds in the plane, the transverse coefficient e₃₁,f, which is the charge on its faces for a stretch in the plane, is up to 0.10 C/m² in size, with the film's normal along b. With that normal, e₃₁,f is +0.10 C/m² for a stretch along (x, y, z) = (0.96, 0.00, 0.29), against −0.02 for one across that. Of the +0.10, −0.23 comes from the electrons with the atoms held, and +0.33 from the atoms' shifts, to which the vibration at 442 cm⁻¹ (54% Si and 45% P, by kinetic energy) gives +0.20. The harvesting figure e₃₁,f²/ε is up to 0.06 GPa, with the normal along b, where the film's relative permittivity is 18.0.", "In size, the largest longitudinal d is 0.2 pC/N, along (x, y, z) = (−0.72, 0.56, 0.41). The largest voltage coefficient g of a plate with electrodes on its faces, which is d over the free crystal's permittivity, both along its normal, is 1.3 mV m/N, along (x, y, z) = (−0.73, 0.55, 0.41). The largest shear coefficient of any cut is 0.9 pC/N in size, with the field along c, and the shear in the plane normal to the field. The hydrostatic coefficient, which is the polarisation that an equal pressure on all sides gives, is 0.2 pC/N in size. For a field along the polar axis, in whichever sense gives the larger result, the least of the three principal strain coefficients is −0.2 pC/N. That is no further from zero than its error of 0.8 pC/N, so its sign isn't settled.", "No total e here reaches 0.1 C/m², and two programs' values can differ by 0.02 C/m², so e and the figures that follow from it are rough.", "The remaining notes are on the crystal's structure and ground state.", "The crystal lies 26 meV per atom above another structure of this formula, one from our own calculations in space group Cm."]}, "run_times": {"this_property": ["r²SCAN DFPT Γ-point phonons, permittivity and Born charges with their ground state (28 atoms, 32 k-points, further k-points of its own for the field's response): 7.0 min on 16 vCPUs (Intel Xeon).", "r²SCAN single point with Berry-phase polarisation, 9 runs (28 atoms, 108 k-points): 32 to 72 s each on 16 vCPUs (Intel Xeon), summing to 6.8 min.", "Together these used 3.7 vCPU-hours."]}}